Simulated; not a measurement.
{"formula": "CaAgGa2", "space_group": "Pnma", "property": "optical response and colour of a metal", "method": {"name": "r²SCAN", "program": "dft", "known_error": "In our tests on 21 metals, its reflectance near 633 nm missed the measured one by 4 percentage points in the median, but by 19 to 28 in copper, TiN and AuAl₂, and in an earlier test by 38 in VN."}, "notes": ["The spectrum is that of independent particles, without local fields or spin–orbit coupling. The free electrons' damping isn't calculated, but taken as 0.1 eV. The transitions between bands are smeared by 0.1 eV, and their lifetimes, which would smooth peaks and dips, are left out.", "A reflectance is a flat surface's at normal incidence, and the colour is that of its mirror reflection in daylight. They and ε are means over polarisations. The film is free-standing and has that mean ε, and the sunlight is AM1.5G. The sphere is far smaller than the wavelength, and a value for a range is a mean over photon energy.", "r²SCAN puts the filled d bands of Ag too high, so any transitions from them begin too low, in a true metal by some tenths of an eV.", "The lowest plasmon is taken as the first energy at which ε₁ rises through zero with an ε₂ under 2, or under 5 if that zero is sharp. The strongest peak of energy loss can lie far higher. Over 8 eV ε₁ often grazes zero, so the plasmon can be many eV wide, and another zero could have counted. Its energy hasn't been tested against measurement."], "caution": "The crystal's structure or ground state is in some doubt; see the notes after the results.", "structure": {"cell": {"a": 7.019, "b": 4.321, "c": 10.433}, "sites": [["Ca", "4c", 0.2257, 0.25, 0.1741], ["Ag", "4c", 0.4577, 0.25, 0.9004], ["Ga", "4c", 0.0749, 0.25, 0.8545], ["Ga", "4c", 0.2911, 0.25, 0.4654]], "relaxed_in": "r²SCAN", "starting_structure": "a guess, made by putting other elements into another crystal's structure, and relaxing or resizing it with learned potentials"}, "values": {"unscreened_plasma_energy_of_free_electrons_eV": 3.91, "least_unscreened_plasma_energy_over_polarisations_eV": 2.99, "polarisation_of_plasmon_and_onset": "along b", "lowest_plasmon_eV": 12.15, "interband_onset_eV": null, "reflectance_percent": {"450 nm": 61, "550 nm": 58, "633 nm": 53, "650 nm": 53}, "permittivity_at_633_nm": {"ε1": 8.2, "ε2": 25}, "interband_ε2": {"0.5 eV": 36, "0.75 eV": 24, "1 eV": 20, "1.25 eV": 19, "1.5 eV": 20, "2 eV": 25, "3 eV": 17, "5 eV": 4.5}, "colour_CIELAB": {"L*": 80, "a*": -3, "b*": -3, "C*": 4}, "sunlight_absorbed_by_an_opaque_piece_percent": 43, "daylight_through_a_10_nm_film_percent": 15, "width_of_hyperbolic_range_eV": 0.0, "absorption_of_a_small_sphere_in_water_um2_per_um3": {"400 to 700 nm": 11, "700 to 1350 nm": 5.7}, "mean_interband_ε2_from_800_to_2500_nm": 22}, "ground_state": {"method": "r²SCAN", "program": "dft", "energy_above_hull_meV_per_atom": 2, "magnetic_order": "none"}, "notes_on_the_results": {"notes": ["The free electrons' plasma energy is 3.91 eV (3.4 along a, 5.0 along b and 3.0 along c). The plasmon is given for light polarised along b, where the crystal conducts best. That polarisation's ε₁ first rises through zero at 1.33 eV, but with an ε₂ of 14 that is too damped to count as a plasmon. The lowest zero that is sharp, or has little loss, is the plasmon at 12.15 eV.", "Up to 8 eV, the mean ε₂ of the transitions between bands has a local peak of 30 at 2.3 eV. For light polarised along b, the ε₂ of the transitions between bands is already over 1 at 0.3 eV, the lowest energy that is looked at, so no onset is given. A clear window, in which it stays under 1 just above the plasmon, is looked for only where the plasmon lies under 5 eV.", "At 633 nm, depending on the polarisation, it reflects 58% along a, 52% along b and 49% along c, a contrast of 9 points.", "The absorption of a small sphere of it in water has no strong, clear peak between 0.5 and 5 eV, but rises to 119 μm² per μm³ by 5 eV. The sphere's plasmon needs ε₁ near −3.5 and a small ε₂.", "From 0.70 eV to 1.33 eV, ε₁ is negative for one polarisation and positive for another, and that is the widest of several such stretches. But to count as hyperbolic it has to be larger in size than ε₂ in both, and no such range is 0.05 eV wide. Within that stretch it comes nearest at 1.07 eV, where ε is 8.2 + 20i along a, −6.7 + 16i along b and 3.7 + 25i along c.", "The remaining notes are on the crystal's structure and ground state.", "Learned potentials relaxed some other structures of this formula and put them higher, and DFT didn't calculate them, so one may still be lower."]}, "run_times": {"this_property": ["r²SCAN single point with independent-particle optics (16 atoms, 192 k-points, 96-point k-mesh for the optics, 223 bands, k·p interpolation between the k-points): 2.8 min on 4 vCPUs (AMD EPYC)."]}}